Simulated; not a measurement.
{"kind": "the pinning of a ferroelectric domain wall by a point defect", "material": "HfO₂", "phase": "the polar orthorhombic phase (Pca2₁), with its long axis a, its polar and spacer layers of oxygen stacked along b, and its polar axis c. Its non-polar parent is taken as the cubic fluorite", "condition": "on its own relaxed lattice", "wall": "180° wall on (100), with the tetragonal pattern kept and the polar layers in register", "domains": "B is A under the operation (−a,b,−c) about a cation's site of the cubic fluorite. The tetragonal pattern is the oxygen columns' alternating shift along a.", "route": "As the wall moves, each oxygen stays within its own tetrahedron of cations.", "defect": "Al in place of Hf paired with a vacancy of O, with a charge of +1", "site": "at (0, 0, 0) and (0.25, −0.25, 0.25) of the non-polar parent's cell. The oxygen's site has 3 cation neighbours in A and 3 in B", "method": "Plane-wave PAW DFT at 0 K, with no applied field and no zero-point energy, in our DFT code, whose builds are named with the runs below. The main method is r²SCAN+rVV10, on whose forces the structures were relaxed. The periodic cell has 192 sites and two walls, and is 42 Å long. Its vectors are held at the clean cell's, midway through a step. The defect repeats every 7.1 Å along the wall, one to 51 Å², and every energy is for that area. A uniform background balances its charge, with no correction. Its images make a charged sheet, whose field can attract a wall that is more polarisable than a domain. One wall was put at 6 places, 2.6 Å apart. At each, the defect began on its own site, wherever the switching had carried that, and its diffusion wasn't searched. Deep in a domain the defect lies 12.4 Å or more from either wall. Each time DFT relaxed it, the learned potential PET-MAD then relaxed 11 shaken copies, and DFT tried the lowest other forms that it found, and those from the wall's other places, if any. PET-MAD also relaxed up to 25 starts each time with one nearby oxygen moved by about 1 Å. DFT tried up to three low forms from those, and any like forms from the other places, short of a hop, which lowered none of the structures. Switching carries one part of the defect along, and a wall that leaves it behind wasn't calculated. A wall's stated distance leaves out any slide or lean of under a fifth of a step. At its lowest place, the host's moves and any empty site count from a clean cell whose wall lies only about there, which can shift them by 0.1 Å or more. A climbing elastic band joins each place to the next. It began on the clean wall's path, and on another too where PET-MAD found a lower one from other orders of the moving rows. The values in r²SCAN, PBEsol, LDA and HSE06 are single points on the main method's structures, stretched to each one's own lattice, which tend to agree better than separate relaxations would. Our DFT code's energies are on a shifted 2×2×1 k-mesh, at a cutoff of 540 eV (510 in HSE06). Its search for lower electronic states was on for each of those points, which were closed shells, without spin.", "numerical_checks": "For 55 cases in AlN, GaN and ZnO, a cell of 1.5 or 2 times the area, with longer columns, changed 54 bindings by 0.012 eV on average (7% of their mean size, and 0.15 eV at most, though some under 0.04 eV rose by half or more), and one by 0.22 eV, or 46% (GaN's N vacancy with a charge of +3, which took another form in the wider cell). But the barrier through the defect, less the clean wall's, fell in 46 of the 47 that have one, on average by about 100% of its mean size, and in nine enough to change its sign. For six at HfO₂'s Pbca wall, at twice the area, they were 7% and 104%, and for a charged vacancy the second changed sign. At another of HfO₂'s (010) walls three bindings fell by 8 to 38%, most for a charged vacancy that had held the wall partway through a step. So barriers, and such bindings, hold only for the cell that is named. Other walls of fluorites, and the niobates, hadn't been compared so. In 16 cases VASP's bindings on the same structures differed by 4% on average. Three times as many shaken copies changed none of 15 defects in AlN, HfO₂ and PbTiO₃ by over 1 meV, but shakes can miss a lower form altogether. Only fluorites can have had such starts, and the method says if they did. ", "series": ["The 180° wall on (100), with the tetragonal pattern kept and the polar layers in register, moving so that each oxygen stays within its own tetrahedron of cations, in HfO₂, on its own relaxed lattice, with a defect at (0, 0, 0) and (0.25, −0.25, 0.25) of the non-polar parent's cell, in a supercell of 192 sites, changing the defect", "The 180° wall on (100), with the tetragonal pattern kept and the polar layers in register, moving so that each oxygen stays within its own tetrahedron of cations, with Al in place of a cation paired with a vacancy of O, with a charge of +1, at (0, 0, 0) and (0.25, −0.25, 0.25) of the non-polar parent's cell, in a supercell of 192 sites, changing the crystal"], "lab_check": "No measured wall energy, barrier or binding energy was found for HfO₂ or ZrO₂, so these values are unchecked. Of the first twelve 180° walls calculated in Hf₀.₅Zr₀.₅O₂, the main method's lowest is the one that is locally Pbca, which is the one that has been imaged (PMC8814215). That is a weak test, since earlier calculations agree. A preprint's line scans find more La at two of HfO₂'s walls than in the domains (arXiv:2603.15041), and our mark, set beforehand, was that La paired with a vacancy binds by over 0.05 eV at more than half of the walls. It does so at four of the six that were calculated, one of them by only 0.07 eV, and the other two give no binding, since the vacancy hops. That too is weak, as it tests only a sign, and our rule for telling a hop was settled after those runs.", "doubts": ["A free wall's step shifts one domain by 0.7 Å against the other. The fixed cell hinders that, which favours places midway through a step.", "Some of these results are doubtful; see the notes after them."], "frame": "The wall lies in the xy plane, with the domain A above it and B below, and a step moves it upwards, so that B grows. From the non-polar parent, A's cations are shifted against its anions towards +x, and B's towards −x, and at a 90° wall both towards +z as well. A row is a line of atoms along x.", "meanings": "The binding energy is how far the lowest of the wall's places lies below the defect deep in the domain that it prefers. It's about zero or negative for a defect that repels the wall. It's counted from the named site, and another may be far lower even in a domain.", "binding_energy_eV": {"r²SCAN+rVV10": 0.254, "r²SCAN": 0.218, "PBEsol": 0.219, "LDA": 0.25, "HSE06": 0.218}, "clean_wall's_barrier_eV": {"r²SCAN+rVV10": 0.308, "r²SCAN": 0.321, "PBEsol": 0.321, "LDA": 0.316, "HSE06": 0.337}, "from_the_last_filled_level_to_the_first_empty_one_on_the_k-mesh_deep_in_A_deep_in_B_and_at_the_lowest_place_eV": {"about": "The charged sheet bends the bands across this cell, which can narrow these by 1 eV or more, and in a squat cell its images can widen them. So they're neither the crystal's gap nor a lone defect's level.", "r²SCAN+rVV10": [3.59, 3.08, 3.55], "HSE06": [4.62, 4.13, 4.59], "with_the_walls_and_no_defect": {"r²SCAN+rVV10": 4.85, "HSE06": 6.02}}, "structure_in_r²SCAN+rVV10": {"about": "The atoms within 3.9 Å of the first-named part of the defect at the lowest of the wall's places, in Å from it.", "atoms": ["Al 0.000 0.000 0.000", "O 1.166 -1.186 -0.739", "O -0.798 -1.096 1.227", "O -1.294 0.772 -1.121", "O 1.129 1.001 1.126", "O 1.161 1.222 -1.472", "O -1.393 1.409 1.360", "O -1.493 -1.763 -1.693", "Hf 2.167 -0.333 -2.464", "Hf 2.463 2.200 -0.242", "Hf -2.483 2.342 -0.203", "Hf -0.302 1.997 -2.814", "Hf -2.495 0.036 2.428", "Hf -0.045 2.326 2.664", "Hf 2.562 0.035 2.464", "O 3.394 -1.069 0.820", "Hf 2.560 -2.676 -0.203", "Hf -0.195 -2.601 2.669", "Hf -2.813 -0.334 -2.454", "Hf -2.580 -2.818 -0.242"]}, "notes_on_the_results": {"doubts": ["From 1 of its places all or part of the flat wall leant or moved, as it relaxed or in the search for lower forms.", "The clean barrier in this cell is 12% below that of the same wall in its narrowest cell, for equal areas.", "Band 5 has a well on its way. Between its images the highest climbs, upwards and downwards, are 0.32 and 0.19 eV in r²SCAN+rVV10, while the other values count only its top and its ends."]}, "run_times": ["r²SCAN+rVV10 relaxation of the unit cell in our DFT code, with starts or steps proposed by the learned potential PET-MAD, and its Berry phases (12 atoms): 73 s on 8 vCPUs (AMD EPYC).", "r²SCAN+rVV10 relaxations and elastic bands of a clean wall in our DFT code, with starts or steps proposed by the learned potential PET-MAD (96 atoms): 3,454 s on 8 vCPUs (AMD EPYC).", "r²SCAN+rVV10 single points in our DFT code, with a search for lower electronic states (96 atoms): 697 s on 8 vCPUs (AMD EPYC).", "r²SCAN+rVV10 relaxations and elastic bands of the clean wall in the defect's cell, in our DFT code, with starts or steps proposed by the learned potential PET-MAD (192 atoms): 2,606 s on 32 vCPUs (AMD EPYC).", "r²SCAN+rVV10 relaxations of the defect with the wall at one place, in our DFT code, with starts or steps proposed by the learned potential PET-MAD, 8 runs (191 atoms): 301 to 776 s each on 16 vCPUs (AMD EPYC).", "r²SCAN+rVV10 relaxations in our DFT code, where the defect's forms at the wall's places differed, from each other's, 2 runs (191 atoms): 2,111 to 2,225 s each on 16 vCPUs (AMD EPYC).", "a search by the learned potential PET-MAD for forms of the defect with one anion moved far, and r²SCAN+rVV10 relaxations in our DFT code of any low ones, 8 runs (191 atoms): 217 to 799 s each on 16 vCPUs (AMD EPYC, Intel Xeon).", "r²SCAN+rVV10 elastic bands of one step of the wall, in our DFT code, with starts or steps proposed by the learned potential PET-MAD, 5 runs (191 atoms): 1,376 to 1,864 s each on 16 vCPUs (AMD EPYC).", "r²SCAN+rVV10 single points in our DFT code, with a search for lower electronic states, 2 runs (191 to 192 atoms): 1,169 to 3,140 s each on 16 vCPUs (AMD EPYC).", "r²SCAN relaxation of the unit cell in our DFT code, with starts or steps proposed by the learned potential PET-MAD, and its Berry phases (12 atoms): 61 s on 8 vCPUs (AMD EPYC).", "r²SCAN single points in our DFT code, with a search for lower electronic states, 2 runs (191 to 192 atoms): 1,146 to 4,479 s each on 16 vCPUs (AMD EPYC).", "PBEsol relaxation of the unit cell in our DFT code, with starts or steps proposed by the learned potential PET-MAD, and its Berry phases (12 atoms): 63 s on 8 vCPUs (AMD EPYC).", "PBEsol single points in our DFT code, with a search for lower electronic states, 2 runs (191 to 192 atoms): 296 to 933 s each on 16 vCPUs (AMD EPYC).", "LDA relaxation of the unit cell in our DFT code, with starts or steps proposed by the learned potential PET-MAD, and its Berry phases (12 atoms): 55 s on 8 vCPUs (AMD EPYC).", "LDA single points in our DFT code, with a search for lower electronic states, 2 runs (191 to 192 atoms): 282 to 1,475 s each on 16 vCPUs (AMD EPYC, Intel Xeon).", "HSE06 relaxation of the unit cell in our DFT code, with starts or steps proposed by the learned potential PET-MAD (12 atoms): 63 s on 8 vCPUs (AMD EPYC).", "HSE06 single points in our DFT code, with a search for lower electronic states, 2 runs (191 to 192 atoms): 195 to 351 s each on one H100."]}